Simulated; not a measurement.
{"subject": "A step of wet etching: the Si–N bond of Si(OH)₃–NHSiH₃, attacked in water by OH⁻, with 6 further water molecules", "context": "The cluster is a free molecule that stands for one site of silicon nitride, with no lattice to hold it. The etchant is met in TMAH, KOH and ammonia baths. Clusters and etchants are crossed systematically, so this needn't be a workable etch, and one step's rate isn't a film's etch rate.", "cluster_smiles": "O[Si:1](O)(O)[NH:2][SiH3]", "etchant_smiles": "[OH-:3]", "numbered_atoms": "1 is the centre, 2 leaves it, and 3 or an atom like it attacks. Protons on N, O, S and halogens are free to move, so the names are of the starting forms.", "total_charge": -1, "method": {"search": "A learned potential (OrbMol-v2), with a correction for the solvent that we fitted to DFT, searched at random for the complexes, intermediates and saddles, with protons passing directly or by way of the other molecules. It kept only paths on which the named etchant breaks the named bond, though a water may bind the centre too, and which leave the cluster's other bonds whole. So an attack by another of the molecules, on another bond or on a capping group may be faster. Most of that search ran on a quicker network that we taught to copy the potential, which then refined the lowest. All structures are closed shells, so no path by way of radicals, or of the solid's own electrons and holes, was searched.", "structures_and_vibrations": "B3LYP-D4 in PySCF, in a C-PCM continuum of water with SMD's radii (but at least 2 Å for metals), then converged the lowest candidates, followed each saddle downhill to both its ends by relaxations in short steps, and gave the vibrations, by differences of its forces. Its basis is def2-SVP on H to F, and def2-TZVP on heavier atoms without the main groups' f functions, with diffuse functions on N, chalcogens and halogens. Every structure, vibration and energy here is from DFT or beyond. ", "energies": "Final energies are single points by PySCF, in the def2-TZVPD basis with density fitting, in SMD's continuum of water at 25 °C, with SMD18's radii for Br and I and at least 2 Å for each metal. Elements past Kr have def2's scalar-relativistic core potentials, and there is no other relativity, no spin–orbit coupling and no counterpoise correction. The second continuum is C-PCM, with 1.2 times the van der Waals radii (1.32 Å for H, and at least 2.4 Å for metals) and no surface tensions. The values in a vacuum are on the same structures. There most ions with two or more negative charges don't bind their last electrons, which only the basis holds in. CCSD(T) is a composite estimate of its basis limit in a vacuum, with ωB97M-V's solvation energy added: Hartree–Fock in quadruple zeta, MP2's correlation extrapolated from triple and quadruple zeta (both by PySCF), and Psi4's DLPNO-CCSD(T) less its local MP2 in triple zeta, with its normal cut-offs, but for a tight one on pairs and looser ones on triples. The bases are jun-cc-pV(n+d)Z for H, B to F and Al to Cl, cc-pwCVnZ for the d block, and aug-cc-pwCVnZ less its highest diffuse shell for the heavier p block, with core potentials from Cu on. The d block's outer cores and the heavier p block's d shells are correlated, and other cores are frozen. On 14 small reactions of ours, the local approximation was 0.014 eV (0.6% of their mean size) from canonical CCSD(T) on average, and at most 0.04 eV (3%), and bound every complex a little too weakly.", "charges_and_bond_orders": "Charges, Wiberg's bond orders (both in intrinsic atomic orbitals) and frontier levels are ωB97M-V's in SMD. Atoms are numbered by their lines in that point's own structure, and angles are in degrees.", "free_energies": "A free energy adds to each method's energy the zero-point and thermal terms of a rigid rotor and harmonic oscillator, with Grimme's free-rotor entropy for soft modes, at 1 mol/L. Each state is the lowest arrangement that was found for it, with no symmetry number or entropy of conformers, so values are for one bond. Changes of conformer and of hydrogen bonds, the moves of protons away from an intermediate's centre or within the reactants' and products' complexes, and a metal's uptake of water are all taken to be fast.", "barriers_and_rates": "The barrier is the largest rise in free energy along the path, from the separate reactants, their complex, or any intermediate that is reached before that rise's top. B3LYP-D4, with estimated thermal terms, judges which minima off the path are so reached. But where such a minimum seemed deep enough to raise the barrier, and its way in lay within about 30 kJ/mol of that top, ωB97M-V at 25 °C settles it for all methods. Every method's barrier is along the path that is lowest by ωB97M-V, which needn't be its own lowest. Rates are Eyring's, with no tunnelling or recrossing. The continuum is that of pure water at 25 °C at every temperature, which is a rough stand-in for a hot or concentrated bath, and its own entropy is counted in the energy. Bringing molecules together costs a gas's entropy here, so a barrier from the separate reactants probably grows too fast with temperature, by roughly 15 kJ/mol in 100 K, and these rates give no reliable activation energy."}, "known_errors": "These calculations missed their check against measurements, in every method. On 31 measured rates of molecules in water, ωB97M-V's barriers are 13 kJ/mol (17%) off on average, which is over a hundredfold in rate. It orders 49 of 53 clearly different pairs of molecules' rates rightly, but its differences are about as far off as the measured ones are large. Against 19 etch rates of Si, Ge and their compounds, each taken as one site's barrier, it's 27 kJ/mol (30%) off, and orders only 16 of 21 clear pairs rightly, so it doesn't predict selectivities. Its 22 activation energies are 30 kJ/mol (51%) too low on average. No molecule tested an oxidation, fluoride's attack on Si, or any bond of Si or Ge but Si–O, and nothing tested HfO₂, ZrO₂, a low-k film or any III–V compound but AlN. For Si–N bonds, ωB97M-V's barriers are 38 kJ/mol (40%) too low on average against six etch rates of silicon nitride, and they wrongly make it faster than silica in dilute HF. Water's own path also runs in such a bath, so a barrier above water's doesn't mean that this etchant slows the step. In our own tests, three new searches in place of the one, with an earlier and less thorough way of following them up, moved 102 barriers by 4 kJ/mol (6%) on average, 13 of them by over 10, and by at most 26. Converging and vibrating the structures again in a triple-zeta basis on every atom moved 21 smaller cases' barriers by 1.2 kJ/mol (1.4%) on average, and by at most 4. The forces leave out the grid's response. Adding it, on a finer grid, moved 34 structures' free energies by 0.3 kJ/mol on average (0.4% of a typical barrier), and by at most 3.", "separate_reactants": {"about": "The zero of every level is the cluster alone at 1 mol/L, and the etchant together with its waters at 1 mol/L, each in the continuum. The etchant's waters are arranged as in a further search, for forms with fewer hydrogen bonds, whose softer vibrations lower the free energy. ", "cluster": {"centre": "Si2", "centre's_charge": 1.91, "centre's_neighbours": [{"atoms": "Si2–N5", "group": "NH(Si), which leaves", "length_ang": 1.702, "bond_order": 0.78, "charge": -1.22, "hydrogen_bonds_accepted": 0}, {"atoms": "Si2–O1", "group": "OH", "length_ang": 1.643, "bond_order": 0.74, "charge": -0.91, "hydrogen_bonds_accepted": 0, "angle_from_the_leaving_atom": 114}, {"atoms": "Si2–O3", "group": "OH", "length_ang": 1.643, "bond_order": 0.74, "charge": -0.91, "hydrogen_bonds_accepted": 0, "angle_from_the_leaving_atom": 103}, {"atoms": "Si2–O4", "group": "OH", "length_ang": 1.643, "bond_order": 0.74, "charge": -0.91, "hydrogen_bonds_accepted": 0, "angle_from_the_leaving_atom": 115}], "highest_filled_eV": -9.897, "lowest_empty_eV": 0.642}, "etchant_with_its_waters": {"molecules": "OH⁻ + 6 H₂O", "highest_filled_eV": -10.06}}, "mechanism": "associative: the centre takes a new group, and the bond breaks afterwards", "lowest_path_found": [{"point": "the reactants' complex", "molecules": "Si₂H₆NO₃⁻ + 7 H₂O", "free_energy_at_25_C_kJ_per_mol": {"ωB97M-V": -14.3, "PBE0-D3(BJ)": -18.4, "r²SCAN-D4": -21.3, "LC-ωPBE-D3(BJ)": -8.6, "ωB97M-V in C-PCM": -19.8}, "energy_without_thermal_terms_by_ωB97M-V_kJ_per_mol": -96.8, "centre": "Si2", "centre's_charge": 1.83, "centre's_neighbours": [{"atoms": "Si2–N5", "group": "NH(Si), which leaves", "length_ang": 1.724, "bond_order": 0.74, "charge": -1.2, "hydrogen_bonds_accepted": 0}, {"atoms": "Si2–O1", "group": "OH", "length_ang": 1.672, "bond_order": 0.68, "charge": -0.91, "hydrogen_bonds_accepted": 1, "angle_from_the_leaving_atom": 110}, {"atoms": "Si2–O3", "group": "OH", "length_ang": 1.654, "bond_order": 0.73, "charge": -0.94, "hydrogen_bonds_accepted": 0, "angle_from_the_leaving_atom": 107}, {"atoms": "Si2–O4", "group": "O", "length_ang": 1.601, "bond_order": 0.89, "charge": -1.04, "hydrogen_bonds_accepted": 3, "angle_from_the_leaving_atom": 110}]}, {"point": "saddle 1", "what": "Between the two ends of its descents, Si2–O7 forms, H14 moves from O8 to O1 and H23 moves from O7 to O8.", "unstable_mode_per_cm": "299i", "that_mode_mostly_changes": ["O8–H23", "O7–H23"], "free_energy_at_25_C_kJ_per_mol": {"ωB97M-V": 49.2, "PBE0-D3(BJ)": 46.8, "r²SCAN-D4": 40.8, "LC-ωPBE-D3(BJ)": 53.8, "ωB97M-V in C-PCM": 38.1}, "energy_without_thermal_terms_by_ωB97M-V_kJ_per_mol": -35.3, "centre": "Si2", "centre's_charge": 1.82, "centre's_neighbours": [{"atoms": "Si2–N5", "group": "NH(Si), which leaves", "length_ang": 1.727, "bond_order": 0.76, "charge": -1.19, "hydrogen_bonds_accepted": 0}, {"atoms": "Si2–O1", "group": "OH", "length_ang": 1.677, "bond_order": 0.7, "charge": -0.91, "hydrogen_bonds_accepted": 1, "angle_from_the_leaving_atom": 121}, {"atoms": "Si2–O3", "group": "OH", "length_ang": 1.681, "bond_order": 0.69, "charge": -0.9, "hydrogen_bonds_accepted": 1, "angle_from_the_leaving_atom": 121}, {"atoms": "Si2–O4", "group": "OH", "length_ang": 1.717, "bond_order": 0.62, "charge": -0.95, "hydrogen_bonds_accepted": 0, "angle_from_the_leaving_atom": 94}, {"atoms": "Si2–O7", "group": "OH₂", "length_ang": 2.078, "bond_order": 0.31, "charge": -0.77, "hydrogen_bonds_accepted": 0, "angle_from_the_leaving_atom": 83}], "other_changing_bonds": [{"atoms": "O7–H23", "length_ang": 1.113, "bond_order": 0.52}, {"atoms": "O8–H14", "length_ang": 1.682, "bond_order": 0.13}, {"atoms": "O8–H23", "length_ang": 1.327, "bond_order": 0.33}]}, {"point": "intermediate 1", "what": "an adduct", "molecules": "Si₂H₈NO₄⁻ + 6 H₂O", "free_energy_at_25_C_kJ_per_mol": {"ωB97M-V": 19.6, "PBE0-D3(BJ)": 24.7, "r²SCAN-D4": 18.9, "LC-ωPBE-D3(BJ)": 28.9, "ωB97M-V in C-PCM": 14.0}, "energy_without_thermal_terms_by_ωB97M-V_kJ_per_mol": -74.7, "centre": "Si2", "centre's_charge": 1.81, "centre's_neighbours": [{"atoms": "Si2–N5", "group": "NH(Si), which leaves", "length_ang": 1.747, "bond_order": 0.73, "charge": -1.18, "hydrogen_bonds_accepted": 0}, {"atoms": "Si2–O1", "group": "OH", "length_ang": 1.713, "bond_order": 0.63, "charge": -0.88, "hydrogen_bonds_accepted": 1, "angle_from_the_leaving_atom": 121}, {"atoms": "Si2–O3", "group": "OH", "length_ang": 1.702, "bond_order": 0.66, "charge": -0.9, "hydrogen_bonds_accepted": 1, "angle_from_the_leaving_atom": 120}, {"atoms": "Si2–O4", "group": "OH", "length_ang": 1.769, "bond_order": 0.54, "charge": -0.95, "hydrogen_bonds_accepted": 0, "angle_from_the_leaving_atom": 91}, {"atoms": "Si2–O7", "group": "OH", "length_ang": 1.805, "bond_order": 0.53, "charge": -0.91, "hydrogen_bonds_accepted": 1, "angle_from_the_leaving_atom": 92}]}, {"point": "saddle 2", "what": "Between the two ends of its descents, H16 moves from O4 to O7 and H21 moves from O7 to N5.", "unstable_mode_per_cm": "1039i", "that_mode_mostly_changes": ["O7–H21", "N5–H21"], "free_energy_at_25_C_kJ_per_mol": {"ωB97M-V": 45.3, "PBE0-D3(BJ)": 41.8, "r²SCAN-D4": 34.6, "LC-ωPBE-D3(BJ)": 46.0, "ωB97M-V in C-PCM": 43.7}, "energy_without_thermal_terms_by_ωB97M-V_kJ_per_mol": -34.4, "centre": "Si2", "centre's_charge": 1.82, "centre's_neighbours": [{"atoms": "Si2–N5", "group": "NH₂(Si), which leaves", "length_ang": 1.928, "bond_order": 0.5, "charge": -1.05, "hydrogen_bonds_accepted": 0}, {"atoms": "Si2–O1", "group": "OH", "length_ang": 1.767, "bond_order": 0.57, "charge": -0.91, "hydrogen_bonds_accepted": 1, "angle_from_the_leaving_atom": 175}, {"atoms": "Si2–O3", "group": "OH", "length_ang": 1.697, "bond_order": 0.66, "charge": -0.89, "hydrogen_bonds_accepted": 1, "angle_from_the_leaving_atom": 87}, {"atoms": "Si2–O4", "group": "OH", "length_ang": 1.693, "bond_order": 0.66, "charge": -0.88, "hydrogen_bonds_accepted": 2, "angle_from_the_leaving_atom": 92}, {"atoms": "Si2–O8", "group": "OH", "length_ang": 1.686, "bond_order": 0.69, "charge": -0.9, "hydrogen_bonds_accepted": 0, "angle_from_the_leaving_atom": 87}], "other_changing_bonds": [{"atoms": "N5–H21", "length_ang": 1.271, "bond_order": 0.45}, {"atoms": "O7–H21", "length_ang": 1.243, "bond_order": 0.4}]}, {"point": "intermediate 2", "what": "an adduct", "molecules": "Si₂H₈NO₄⁻ + 6 H₂O", "free_energy_at_25_C_kJ_per_mol": {"ωB97M-V": 18.3, "PBE0-D3(BJ)": 22.7, "r²SCAN-D4": 14.4, "LC-ωPBE-D3(BJ)": 23.3, "ωB97M-V in C-PCM": 23.8}, "energy_without_thermal_terms_by_ωB97M-V_kJ_per_mol": -69.5, "centre": "Si2", "centre's_charge": 1.81, "centre's_neighbours": [{"atoms": "Si2–N5", "group": "NH₂(Si), which leaves", "length_ang": 2.155, "bond_order": 0.3, "charge": -0.94, "hydrogen_bonds_accepted": 0}, {"atoms": "Si2–O1", "group": "OH", "length_ang": 1.755, "bond_order": 0.59, "charge": -0.91, "hydrogen_bonds_accepted": 1, "angle_from_the_leaving_atom": 170}, {"atoms": "Si2–O3", "group": "OH", "length_ang": 1.693, "bond_order": 0.65, "charge": -0.89, "hydrogen_bonds_accepted": 1, "angle_from_the_leaving_atom": 82}, {"atoms": "Si2–O4", "group": "O", "length_ang": 1.611, "bond_order": 0.88, "charge": -1.04, "hydrogen_bonds_accepted": 3, "angle_from_the_leaving_atom": 89}, {"atoms": "Si2–O8", "group": "OH", "length_ang": 1.688, "bond_order": 0.68, "charge": -0.91, "hydrogen_bonds_accepted": 0, "angle_from_the_leaving_atom": 81}]}, {"point": "saddle 3", "what": "Between the two ends of its descents, Si2–N5 breaks.", "unstable_mode_per_cm": "142i", "that_mode_mostly_changes": ["Si2–N5"], "free_energy_at_25_C_kJ_per_mol": {"ωB97M-V": 16.9, "PBE0-D3(BJ)": 24.1, "r²SCAN-D4": 15.7, "LC-ωPBE-D3(BJ)": 24.5, "ωB97M-V in C-PCM": 20.3}, "energy_without_thermal_terms_by_ωB97M-V_kJ_per_mol": -67.2, "note": "By ωB97M-V, with the thermal terms, it lies under a neighbouring minimum, and so is no barrier from that side.", "centre": "Si2", "centre's_charge": 1.83, "centre's_neighbours": [{"atoms": "Si2–N5", "group": "NH₂(Si), which leaves", "length_ang": 2.317, "bond_order": 0.23, "charge": -0.96, "hydrogen_bonds_accepted": 0}, {"atoms": "Si2–O1", "group": "OH", "length_ang": 1.689, "bond_order": 0.66, "charge": -0.89, "hydrogen_bonds_accepted": 1, "angle_from_the_leaving_atom": 79}, {"atoms": "Si2–O3", "group": "OH", "length_ang": 1.678, "bond_order": 0.69, "charge": -0.91, "hydrogen_bonds_accepted": 0, "angle_from_the_leaving_atom": 79}, {"atoms": "Si2–O4", "group": "OH", "length_ang": 1.736, "bond_order": 0.61, "charge": -0.91, "hydrogen_bonds_accepted": 1, "angle_from_the_leaving_atom": 170}, {"atoms": "Si2–O7", "group": "O", "length_ang": 1.602, "bond_order": 0.9, "charge": -1.04, "hydrogen_bonds_accepted": 3, "angle_from_the_leaving_atom": 87}]}, {"point": "the products' complex", "molecules": "SiH₃O₄⁻ + SiH₅N + 6 H₂O", "free_energy_at_25_C_kJ_per_mol": {"ωB97M-V": -41.1, "PBE0-D3(BJ)": -45.5, "r²SCAN-D4": -49.2, "LC-ωPBE-D3(BJ)": -36.2, "ωB97M-V in C-PCM": -43.3}, "energy_without_thermal_terms_by_ωB97M-V_kJ_per_mol": -119.3, "centre": "Si2", "centre's_charge": 1.87, "centre's_neighbours": [{"atoms": "Si2–N5", "group": "NH₂(Si), which leaves", "length_ang": 3.768, "bond_order": 0, "charge": -1.01, "hydrogen_bonds_accepted": 1}, {"atoms": "Si2–O1", "group": "OH", "length_ang": 1.656, "bond_order": 0.71, "charge": -0.92, "hydrogen_bonds_accepted": 1}, {"atoms": "Si2–O3", "group": "OH", "length_ang": 1.657, "bond_order": 0.72, "charge": -0.95, "hydrogen_bonds_accepted": 0}, {"atoms": "Si2–O4", "group": "OH", "length_ang": 1.651, "bond_order": 0.73, "charge": -0.95, "hydrogen_bonds_accepted": 0}, {"atoms": "Si2–O8", "group": "O", "length_ang": 1.6, "bond_order": 0.89, "charge": -1.04, "hydrogen_bonds_accepted": 3}]}], "barrier": {"at_25_C_kJ_per_mol": {"ωB97M-V": 63.6, "PBE0-D3(BJ)": 65.3, "r²SCAN-D4": 62.1, "LC-ωPBE-D3(BJ)": 62.5, "ωB97M-V in C-PCM": 63.5}, "range_over_the_methods_kJ_per_mol": 3.2, "that_range_as_percent_of_ωB97M-V's_barrier": 5, "by_ωB97M-V_it_runs": "from the reactants' complex to saddle 1", "its_parts_by_ωB97M-V_kJ_per_mol": {"energy_in_a_vacuum": 39.7, "the_continuum": 21.8, "zero_point_energy": -5.3, "thermal_enthalpy": -5.0, "minus_T_times_entropy": 12.3}, "the_same_rise_by_the_structures'_B3LYP-D4_kJ_per_mol": 77.5}, "rates": [{"celsius": 25, "barrier_by_ωB97M-V_kJ_per_mol": 63.6, "log10_of_the_rate_per_second_with_1_mol_per_L_of_etchant": {"ωB97M-V": 1.7, "PBE0-D3(BJ)": 1.4, "r²SCAN-D4": 1.9, "LC-ωPBE-D3(BJ)": 1.8, "ωB97M-V in C-PCM": 1.7}, "log10_of_the_dilute_rate_constant_from_the_separate_reactants_by_ωB97M-V_L_per_mol_s": 4.2}, {"celsius": 80, "barrier_by_ωB97M-V_kJ_per_mol": 65.3, "log10_of_the_rate_per_second_with_1_mol_per_L_of_etchant": {"ωB97M-V": 3.2, "PBE0-D3(BJ)": 3.0, "r²SCAN-D4": 3.4, "LC-ωPBE-D3(BJ)": 2.9, "ωB97M-V in C-PCM": 3.3}}], "another_path": {"mechanism": "associative: the centre takes a new group, and the bond breaks afterwards", "points": ["the reactants' complex", "saddle 1", "intermediate 1", {"point": "saddle 4", "what": "Between the two ends of its descents, Si2–N5 breaks, H16 moves from O4 to O7 and H21 moves from O7 to N5.", "unstable_mode_per_cm": "1054i", "that_mode_mostly_changes": ["O7–H21", "N5–H21"], "free_energy_at_25_C_kJ_per_mol": {"ωB97M-V": 49.1, "PBE0-D3(BJ)": 45.9, "r²SCAN-D4": 38.7, "LC-ωPBE-D3(BJ)": 51.1, "ωB97M-V in C-PCM": 47.9}, "energy_without_thermal_terms_by_ωB97M-V_kJ_per_mol": -33.7, "centre": "Si2", "centre's_charge": 1.83, "centre's_neighbours": [{"atoms": "Si2–N5", "group": "NH₂(Si), which leaves", "length_ang": 1.929, "bond_order": 0.49, "charge": -1.05, "hydrogen_bonds_accepted": 0}, {"atoms": "Si2–O1", "group": "OH", "length_ang": 1.752, "bond_order": 0.6, "charge": -0.96, "hydrogen_bonds_accepted": 0, "angle_from_the_leaving_atom": 176}, {"atoms": "Si2–O3", "group": "OH", "length_ang": 1.701, "bond_order": 0.66, "charge": -0.89, "hydrogen_bonds_accepted": 1, "angle_from_the_leaving_atom": 87}, {"atoms": "Si2–O4", "group": "OH", "length_ang": 1.697, "bond_order": 0.65, "charge": -0.88, "hydrogen_bonds_accepted": 2, "angle_from_the_leaving_atom": 91}, {"atoms": "Si2–O8", "group": "OH", "length_ang": 1.689, "bond_order": 0.68, "charge": -0.91, "hydrogen_bonds_accepted": 0, "angle_from_the_leaving_atom": 86}], "other_changing_bonds": [{"atoms": "N5–H21", "length_ang": 1.269, "bond_order": 0.45}, {"atoms": "O7–H21", "length_ang": 1.246, "bond_order": 0.4}]}, "the products' complex"], "barrier_at_25_C_kJ_per_mol": {"ωB97M-V": 63.6, "PBE0-D3(BJ)": 65.3, "r²SCAN-D4": 62.1, "LC-ωPBE-D3(BJ)": 62.5, "ωB97M-V in C-PCM": 67.7}}, "net_reaction": {"about": "That bond's reaction with the neutral reagent, between separate molecules in the continuum with no explicit water, each at 1 mol/L but for water, which is pure. Against eight measured equilibria, ωB97M-V's net reactions are 28 kJ/mol (109%) too favourable for the four in which HF replaces a borate's OH, and 6 (47%) off on average for the rest.", "smiles": "O + O[Si](O)(O)N[SiH3] >> N[SiH3] + O[Si](O)(O)O", "free_energy_at_25_C_kJ_per_mol": {"ωB97M-V": -37.4, "PBE0-D3(BJ)": -35.2, "r²SCAN-D4": -40.4, "LC-ωPBE-D3(BJ)": -33.6, "CCSD(T)": -36.3, "ωB97M-V in C-PCM": -41.5}, "energy_without_thermal_terms_by_ωB97M-V_kJ_per_mol": -22.4}, "other_saddles_or_held_points": {"about": "These are the structures' own B3LYP-D4 energies, with no thermal terms, above the reactants' complex. None is on the paths above.", "list": [{"between": ["the products' complex", "an adduct"], "is_a_saddle": true, "energy_kJ_per_mol": 59.9, "changing_bonds_ang": ["Si–N 2.15", "O–H 1.17", "O–H 1.26"]}, {"between": ["intermediate 2", "an adduct"], "is_a_saddle": true, "energy_kJ_per_mol": 63.1, "changing_bonds_ang": ["O–H 1.20", "O–H 1.22"]}, {"between": ["intermediate 1", "an adduct"], "is_a_saddle": true, "energy_kJ_per_mol": 76.8, "changing_bonds_ang": ["N–H 1.24", "O–H 1.28"]}]}, "starts_in_the_search": 9221, "series": ["Si–NHSiH₃, with NH₂ or OH on the centre, in which what changes is the number of OH groups on the centre", "Si–NHSiH₃, with OH or F on the centre, in which what changes is the number of F groups on the centre", "Si(OH)–NHSiH₃, with OH or NHSiH₃ on the centre, in which what changes is the number of NHSiH₃ groups on the centre", "Si(OH)₃ bound to N, in which what changes is the group that leaves", "Si(OH)₃ bound to SiH₃ through a bridge, in which what changes is the bridge", "Si(OH)₃–NHSiH₃ with each etchant"], "structures_ang": {"the separate cluster": ["O 0.000 -0.064 -2.437", "Si -0.489 0.270 -0.905", "O 0.130 1.678 -0.326", "O -2.114 0.338 -1.137", "N 0.019 -0.865 0.258", "Si 0.918 -0.615 1.723", "H 0.947 -0.204 -2.588", "H -0.049 2.507 -0.793", "H -2.675 0.465 -0.358", "H -0.240 -1.836 0.075", "H 2.266 -0.049 1.460", "H 1.068 -1.937 2.377", "H 0.219 0.311 2.650"], "the reactants' complex": ["O 1.781 -0.831 -0.579", "Si 1.112 0.698 -0.476", "O 1.092 1.215 -2.047", "O -0.326 0.670 0.226", "N 2.177 1.736 0.397", "Si 1.906 2.568 1.885", "O 1.788 -2.129 1.845", "O 0.212 -2.612 -2.041", "O -0.818 -1.358 1.779", "O -1.808 2.686 1.126", "O -2.367 0.111 -1.363", "O -0.656 -0.386 -3.497", "O -2.091 -2.514 -0.430", "H 1.882 -1.303 0.284", "H 0.525 0.682 -2.656", "H -0.648 -0.526 1.222", "H 3.113 1.847 0.007", "H 1.244 1.693 2.887", "H 1.054 3.780 1.742", "H 3.223 3.002 2.418", "H 2.274 -1.638 2.526", "H -0.592 -2.667 -1.474", "H 0.824 -2.034 -1.529", "H 0.837 -1.892 1.985", "H -1.317 -1.067 2.557", "H -2.697 2.464 0.816", "H -1.230 1.945 0.782", "H -1.614 0.381 -0.751", "H -3.066 0.769 -1.241", "H -0.341 -1.245 -3.128", "H -1.397 -0.151 -2.894", "H -1.697 -2.244 0.430", "H -2.379 -1.654 -0.809"], "saddle 1": ["O -0.027 0.185 -1.651", "Si -1.389 0.396 -0.697", "O -1.134 1.181 0.767", "O -1.949 1.796 -1.518", "N -2.830 -0.509 -0.989", "Si -3.246 -2.112 -0.512", "O -0.806 -1.352 0.264", "O 1.297 -1.954 -0.789", "O -0.019 -0.406 2.772", "O 1.116 2.835 0.770", "O 3.422 -0.942 0.336", "O 1.785 2.188 -1.855", "O 2.339 0.766 2.198", "H 0.548 -0.608 -1.463", "H -0.815 0.652 1.529", "H -1.319 2.530 -1.526", "H -3.542 -0.013 -1.524", "H -2.411 -3.189 -1.104", "H -4.629 -2.327 -1.036", "H -3.323 -2.337 0.955", "H -0.646 -1.255 1.223", "H 1.295 -2.781 -1.290", "H 0.144 -1.741 -0.166", "H -0.282 -0.259 3.692", "H 0.886 0.000 2.663", "H 0.254 2.358 0.779", "H 1.424 2.722 -0.159", "H 3.894 -0.451 -0.352", "H 2.636 -1.371 -0.135", "H 1.496 2.817 -2.533", "H 1.100 1.470 -1.857", "H 1.985 1.535 1.689", "H 2.748 0.175 1.516"], "intermediate 1": ["O -0.179 -0.616 -1.692", "Si -1.300 -0.276 -0.442", "O -0.798 0.682 0.873", "O -1.743 1.190 -1.328", "N -2.945 -0.855 -0.538", "Si -4.251 -0.001 -1.260", "O -0.739 -1.791 0.363", "O 1.810 -2.517 0.574", "O 0.747 -0.280 3.019", "O 1.017 2.645 0.310", "O 3.467 -0.435 -0.132", "O 1.888 1.099 -1.882", "O 2.777 1.235 1.967", "H 0.250 -1.477 -1.582", "H -0.347 0.214 1.609", "H -1.885 1.948 -0.748", "H -3.152 -1.786 -0.181", "H -4.556 1.314 -0.634", "H -5.469 -0.846 -1.070", "H -4.130 0.223 -2.726", "H -1.211 -2.001 1.180", "H 1.895 -3.289 -0.004", "H 0.848 -2.246 0.509", "H 0.458 0.132 3.846", "H 1.518 0.267 2.718", "H 0.292 2.004 0.520", "H 1.381 2.288 -0.528", "H 2.992 0.082 -0.820", "H 2.870 -1.197 0.069", "H 2.085 1.322 -2.804", "H 1.096 0.497 -1.907", "H 2.202 1.850 1.451", "H 3.115 0.620 1.271"], "saddle 2": ["O -1.668 2.008 0.206", "Si -0.409 0.885 0.734", "O -1.615 -0.241 1.133", "O 0.265 0.829 -0.818", "N 0.860 -0.399 1.410", "Si 1.702 -0.119 2.927", "O 2.329 -0.838 -0.565", "O 0.265 1.989 1.816", "O -1.421 -2.578 -0.489", "O 1.258 -3.261 -0.756", "O -3.435 0.992 -1.660", "O -1.338 -0.697 -2.566", "O 0.185 3.015 -2.460", "H -1.330 2.793 -0.249", "H -2.507 0.067 0.914", "H 1.109 0.314 -0.897", "H 0.393 -1.310 1.462", "H 0.805 0.240 4.051", "H 2.750 0.911 2.754", "H 2.377 -1.395 3.293", "H 1.704 -0.623 0.488", "H -0.188 2.842 1.855", "H 3.260 -0.611 -0.427", "H -1.483 -1.838 0.152", "H -0.466 -2.827 -0.512", "H 1.758 -2.395 -0.698", "H 1.596 -3.796 -0.023", "H -2.827 0.351 -2.088", "H -2.857 1.405 -0.975", "H -0.743 -0.099 -2.062", "H -1.440 -1.458 -1.949", "H 0.244 2.227 -1.867", "H 0.869 3.618 -2.133"], "intermediate 2": ["O -1.623 2.166 0.239", "Si -0.325 1.054 0.638", "O -1.420 -0.106 1.206", "O 0.354 0.851 -0.809", "N 1.100 -0.337 1.461", "Si 1.195 -0.442 3.233", "O 2.298 -0.698 -1.502", "O 0.407 2.065 1.774", "O -1.322 -2.558 -0.167", "O 1.380 -3.073 -0.567", "O -3.360 0.937 -1.571", "O -1.212 -0.720 -2.354", "O 0.141 2.830 -2.525", "H -1.333 2.893 -0.330", "H -2.342 0.167 1.090", "H 1.542 -0.068 -1.230", "H 0.907 -1.245 1.028", "H -0.120 -0.157 3.839", "H 2.212 0.522 3.700", "H 1.609 -1.815 3.618", "H 2.000 -0.041 1.073", "H -0.064 2.903 1.880", "H 2.320 -0.670 -2.470", "H -1.355 -1.745 0.384", "H -0.363 -2.774 -0.237", "H 1.764 -2.229 -0.928", "H 1.938 -3.305 0.190", "H -2.709 0.301 -1.945", "H -2.821 1.424 -0.906", "H -0.614 -0.117 -1.830", "H -1.337 -1.476 -1.742", "H 0.236 2.079 -1.859", "H 0.919 3.387 -2.381"], "saddle 3": ["O 0.067 1.768 -1.106", "Si -0.764 0.297 -1.111", "O -2.423 0.408 -1.339", "O -0.332 -0.063 -2.753", "N -1.430 1.157 0.935", "Si -2.829 0.360 1.654", "O -0.146 -0.940 -0.303", "O 1.141 0.861 3.153", "O 2.119 1.889 0.725", "O 0.022 -1.491 2.225", "O 2.548 -0.772 -0.199", "O 2.475 -0.156 -2.955", "O -0.051 -3.273 -1.524", "H 0.511 1.942 -1.950", "H -2.688 0.211 -2.249", "H -0.520 -0.978 -3.009", "H -1.614 2.146 0.747", "H -2.763 0.427 3.137", "H -4.046 1.072 1.201", "H -2.891 -1.061 1.257", "H -0.066 -1.282 1.236", "H 1.530 1.254 2.343", "H 0.788 -0.012 2.859", "H 2.624 2.710 0.625", "H 1.375 1.946 0.076", "H 0.639 -2.236 2.272", "H -0.600 1.129 1.532", "H 1.556 -0.885 -0.235", "H 2.645 0.127 0.174", "H 1.494 -0.097 -2.985", "H 2.644 -0.387 -2.014", "H -0.909 -3.689 -1.361", "H -0.107 -2.382 -1.059"], "the products' complex": ["O 0.984 0.558 1.542", "Si -0.256 1.195 0.649", "O -1.605 1.099 1.607", "O 0.069 2.807 0.505", "N 2.976 -0.656 0.076", "Si 2.842 -2.383 0.248", "O -2.333 -1.583 1.812", "O -0.442 0.457 -0.758", "O -1.456 -1.960 -0.715", "O -2.006 1.626 -2.515", "O 0.160 -1.573 3.170", "O 1.566 0.239 -2.463", "O -1.500 4.053 -1.383", "H 1.736 0.139 1.026", "H -1.966 0.193 1.733", "H -0.491 3.307 -0.138", "H 3.874 -0.250 0.349", "H 1.447 -2.763 -0.077", "H 3.751 -3.163 -0.637", "H 3.152 -2.734 1.655", "H -3.228 -1.912 1.977", "H -1.038 -1.040 -0.758", "H 2.715 -0.290 -0.850", "H -1.438 1.137 -1.839", "H -0.706 -2.573 -0.702", "H -2.103 -1.840 0.879", "H -2.907 1.299 -2.376", "H -0.739 -1.704 2.807", "H 0.502 -0.813 2.648", "H 1.735 1.126 -2.810", "H 0.803 0.354 -1.820", "H -2.309 4.424 -0.998", "H -1.790 3.224 -1.847"], "saddle 4": ["O -2.522 1.771 0.707", "Si -1.115 0.750 0.924", "O -2.095 -0.610 0.639", "O -0.290 1.498 -0.357", "N 0.348 -0.482 1.179", "Si 0.643 -1.153 2.773", "O 2.238 0.712 0.063", "O -0.777 1.311 2.481", "O 2.182 -0.772 -2.170", "O -1.421 -2.243 -1.516", "O -0.833 4.003 -1.286", "O -0.461 0.060 -2.788", "O 1.198 -3.009 -0.954", "H -2.315 2.706 0.574", "H -3.011 -0.355 0.453", "H 0.695 1.366 -0.327", "H 0.252 -1.251 0.509", "H -0.601 -1.485 3.509", "H 1.462 -0.219 3.579", "H 1.416 -2.413 2.605", "H 1.385 0.095 0.730", "H -1.419 1.961 2.801", "H 2.829 1.212 0.642", "H 1.312 -0.458 -2.506", "H 2.343 -0.201 -1.373", "H -1.686 -1.732 -0.717", "H -0.529 -2.600 -1.297", "H -0.626 3.100 -0.939", "H -0.415 4.608 -0.656", "H -0.480 0.654 -2.006", "H -0.857 -0.775 -2.445", "H 1.635 -2.247 -1.417", "H 1.514 -3.802 -1.412"]}, "run_times": ["search by a learned potential (OrbMol-v2) plus a model of solvation (33 atoms): 1,031 s on 32 vCPUs (Intel Xeon).", "convergence of saddles, with the descents to their ends, by B3LYP-D4 in C-PCM water, in PySCF, 7 runs (33 atoms): 910 to 1,675 s each on 16 vCPUs (AMD EPYC, Intel Xeon).", "relaxation of the lowest candidates by B3LYP-D4 in C-PCM water, in PySCF, 4 runs (33 atoms): 483 to 640 s each on 16 vCPUs (AMD EPYC, Intel Xeon).", "vibrations by B3LYP-D4 in C-PCM water, in PySCF, 8 runs (33 atoms): 718 to 1,202 s each on 32 vCPUs (AMD EPYC, Intel Xeon).", "def2-TZVPD single points in PySCF, in four functionals in SMD water, and in ωB97M-V also in C-PCM and a vacuum, 10 runs (33 atoms): 714 to 1,086 s each on 8 vCPUs (AMD EPYC, Intel Xeon).", "search by a learned potential (OrbMol-v2) plus a model of solvation, 2 runs (13 to 20 atoms): 157 to 803 s each on 16 vCPUs (AMD EPYC).", "relaxation of the lowest candidates by B3LYP-D4 in C-PCM water, in PySCF, 5 runs (3 to 20 atoms): 17 to 267 s each on 4 vCPUs (AMD EPYC).", "vibrations by B3LYP-D4 in C-PCM water, in PySCF, 4 runs (3 to 13 atoms): 7 to 272 s each on 4 vCPUs (AMD EPYC).", "vibrations by B3LYP-D4 in C-PCM water, in PySCF (20 atoms): 323 s on 16 vCPUs (AMD EPYC).", "search by a learned potential (OrbMol-v2) plus a model of solvation, 3 runs (3 to 9 atoms): 10 to 208 s each on 4 vCPUs (AMD EPYC).", "def2-TZVPD single points in PySCF, in four functionals in SMD water, and in ωB97M-V also in C-PCM and a vacuum, 5 runs (3 to 20 atoms): 18 to 290 s each on 4 vCPUs (AMD EPYC, Intel Xeon)."]}